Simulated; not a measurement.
{"formula": "K2AgSbCl6", "space_group": "P-1", "property": "band gap", "method": {"name": "HSE06, without phonons or spin–orbit coupling, but for the values that name the coupling", "program": "dft", "known_error": "In our tests on 80 compounds of Cu or Ag, HSE06 missed the measured gap by 0.35 eV on average, and was usually too narrow."}, "notes": ["HSE06's band edges were sought on its k-mesh, at points where the ground state's bands lie at or near their edges, and where its own levels pointed to a narrower gap. So a place that symmetry doesn't fix is usually taken from those bands, and is only rough.", "The change that spin–orbit coupling makes to the gap is from HSE06 made self-consistent with it.", "Coordinates of k are in the reciprocal axes of the conventional cell."], "values": {"band_gap_eV": 2.65, "gap_type": "indirect", "valence_top_at": "zone-boundary point k = (0, 0, 0.5)", "conduction_bottom_at": "zone-boundary point k = (0, 0.5, 0)", "least_direct_gap_eV": 3.5, "least_direct_gap_at": "near k = (0.55, −0.31, 0.03)", "band_gap_with_spin_orbit_eV": 2.59, "least_direct_gap_with_spin_orbit_eV": 3.28}, "structure": {"cell": {"a": 7.255, "b": 7.258, "c": 7.341, "alpha": 118.81, "beta": 119.73, "gamma": 90.51}, "sites": [["K", "2i", 0.2646, 0.7358, 0.4962], ["Ag", "1a", 0, 0, 0], ["Sb", "1e", 0.5, 0.5, 0], ["Cl", "2i", 0.1829, 0.6795, 0.996], ["Cl", "2i", 0.2854, 0.1538, 0.9359], ["Cl", "2i", 0.2889, 0.2931, 0.5038]], "relaxed_in": "r²SCAN+rVV10", "starting_structure": "a calculated one from the Alexandria database"}, "ground_state": {"method": "r²SCAN+rVV10", "program": "dft", "energy_above_hull_meV_per_atom": 27, "band_gap_eV": 2.04, "band_gap_with_spin_orbit_eV": 1.99, "magnetic_order": "none"}, "notes_on_the_results": {"notes": ["The remaining notes are on the crystal's structure and ground state.", "Another structure of this formula, one from OQMD in space group P2_1/c, lies 16 meV per atom below the crystal."]}, "run_times": {"this_property": ["HSE06 single point with band energies, 2 runs (10 atoms): 29 s (36 k-points, bands at 9 k-points) and 31 s (3×3×3 k-mesh, bands at 3 k-points) on 16 vCPUs (Intel Xeon).", "HSE06+SOC single point with band energies (10 atoms, 3×3×3 k-mesh, bands at 3 k-points): 85 s on 16 vCPUs (Intel Xeon).", "Together these used 39 vCPU-minutes."]}}